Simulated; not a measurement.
{"material": "LaSn₃ on 3C-SiC(001)", "family": "contacts to silicon carbide", "design": {"semiconductor": "3C-SiC", "face": "(001)", "contact": "LaSn3"}, "name": "LaSn₃ on 3C-SiC(001)", "semiconductor": "3C-SiC", "semiconductor_face": "(001)", "contact": "LaSn3", "contact_structure": "relaxed from COD 5910073", "contact_space_group": "Pm-3m", "spin": "none, so any magnetic order is left out", "terminating_element": null, "segregated_element": null, "method": "Periodic cells of alternating semiconductor and contact, each with two interfaces and its own orientation of the contact, which takes the strain. The learned potential PET-MAD chose each cell's endings and arrangement. Our DFT code then relaxed all but the semiconductor's middle in r²SCAN (PAW, 480 eV). A barrier joins r²SCAN's Fermi level to the bulk's HSE06 band edges through the electrostatic potential in that middle, with spin–orbit coupling in the valence edge. It and the interface energy are means of the cell's two interfaces. The interface energy is against the bulk semiconductor and the strained contact, whose strain energy is the learned potential's, at the chemical potentials given, which are in the middle of any range that is left free, and against the pure element for any added atoms. That with no reservoir has each cell at the potentials that favour it least, of those that the two crystals allow. A relaxation has settled once its forces are under 0.12 eV/Å and the next step promises under 0.03 eV, or once they are under 0.35 eV/Å and two steps have gained under 0.03 eV.", "check_against_measurements": {"summary": "This method failed its comparison with measurements on such contacts. Against 8 published barriers of cleanly laid or reacted contacts on bare 6H-SiC, it was 0.39 eV off (root mean square), and 0.18 eV too high on average. Seven more, on oxygen-covered 3C-SiC, were 0.71 eV too low. Over all 15, the difference between two contacts was 0.51 eV off, which is worse than the 0.41 eV of predicting none, and had the right sign in only 12 of 23 pairs that differ by 0.2 eV or more. Most compounds, and interface energies, are unchecked. The calculated gaps are 0.11 to 0.14 eV under the measured ones in Hara's thesis (Kyoto University). So these values are this method's, and aren't known to be a real contact's.", "properties": {}}, "notes": ["with one cell, the barrier is that of the arrangement found, and another search could give a different one", "every interface is clean and at 0 K; the search lets the outer 3 to 4 Å of each crystal mix, which for a reactive metal can take up most or all of the contact, as that may be only 11 Å thick", "the search is short and can miss the lowest arrangement, and the barriers have no image lowering or band bending", "the k-mesh is shifted to leave out the zone's centre, so states at a band's very edge aren't sampled; a negative barrier means that the Fermi level lies in the band, and its size is rough", "VASP supplied the band edges' small steps from the k-mesh to the true extrema, and the spin–orbit shift"], "electron_barrier_eV": 0.15, "hole_barrier_eV": 2.07, "hse06_band_gap_eV": 2.22, "interface_energy_J_per_m2": 1.68, "interface_energy_with_no_reservoir_J_per_m2": 2.27, "values_are": "means over the cells", "cells_without_a_result": 0, "barrier_standard_error_eV": 0.27, "barrier_standard_error_is": "from the 0.27 eV by which such a contact's cells usually scatter", "chemical_potentials_against_the_elements_eV": {"Si": -0.36, "C": -0.36, "La": -1.31, "Sn": -0.44}, "cells": [{"contact_face": "(100)", "contact_strains_percent": [1.4, 1.4], "area_angstrom2": 47.4, "formula": "C50La8Si55Sn20", "electron_barrier_eV": 0.15, "hole_barrier_eV": 2.07, "interface_energy_J_per_m2": 1.68, "k_mesh": [4, 4, 1], "largest_force_eV_per_angstrom": 0.057, "relaxation_settled": true, "thickest_mixed_layer_angstrom": 0.0, "contact_atoms": 28, "contact_atoms_over_3.6_angstrom_from_the_semiconductors": 20, "structure_from_the_learned_potential": {"lattice_angstrom": [[3.079, 6.157, 0.0], [-6.157, 3.079, 0.0], [2.84, -0.185, 41.36]], "species": ["Sn", "Sn", "La", "La", "La", "Sn", "Sn", "Sn", "Si", "Si", "Si", "Si", "Si", "C", "C", "C", "C", "C", "Si", "Si", "Si", "Si", "Si", "C", "C", "C", "C", "C", "Si", "Si", "Si", "Si", "Si", "C", "C", "C", "C", "C", "Si", "Si", "Si", "Si", "Si", "C", "C", "C", "C", "C", "Si", "Si", "Si", "Si", "Si", "C", "C", "C", "C", "C", "Si", "Si", "Si", "Si", "Si", "C", "C", "C", "C", "C", "Si", "Si", "Si", "Si", "Si", "C", "C", "C", "C", "C", "Si", "Si", "Si", "Si", "Si", "C", "C", "C", "C", "C", "Si", "Si", "Si", "Si", "Si", "C", "C", "C", "C", "C", "Si", "Si", "Si", "Si", "Si", "C", "C", "C", "C", "C", "Si", "Si", "Si", "Si", "Si", "Sn", "Sn", "Sn", "La", "La", "La", "Sn", "Sn", "Sn", "Sn", "Sn", "Sn", "Sn", "Sn", "La", "La", "Sn", "Sn", "Sn", "Sn"], "cartesian_positions_angstrom": [[-0.03, 3.23, -15.814], [-1.526, 7.879, -15.475], [-3.085, 4.82, -15.565], [1.52, 6.284, -15.366], [-0.022, 3.126, -12.662], [-3.346, 7.862, -12.47], [0.271, 7.525, -12.436], [-3.096, 4.604, -12.299], [-1.545, 7.702, -10.454], [1.252, 4.621, -10.301], [-4.874, 4.618, -10.299], [-1.292, 4.632, -10.298], [-1.244, 1.544, -10.296], [-1.539, 6.197, -9.299], [-4.622, 3.049, -9.302], [1.541, 6.161, -9.254], [1.521, 3.084, -9.242], [-1.521, 3.083, -9.242], [-3.078, 3.08, -8.197], [-3.08, 6.164, -8.194], [-0.003, 6.196, -8.167], [-3.074, 9.205, -8.166], [0.0, 3.084, -8.12], [-3.08, 4.621, -7.11], [-3.083, 1.559, -7.084], [-3.077, 7.684, -7.083], [0.002, 1.521, -7.08], [-0.004, 4.644, -7.08], [-1.546, 4.624, -5.992], [-4.612, 4.615, -5.993], [-1.541, 1.54, -5.988], [1.539, 4.621, -5.986], [-1.54, 7.698, -5.986], [-4.617, 3.08, -4.903], [1.539, 3.078, -4.906], [1.539, 6.159, -4.902], [-1.54, 3.082, -4.907], [-1.541, 6.159, -4.903], [0.0, 6.157, -3.81], [-3.079, 3.079, -3.81], [-3.079, 6.157, -3.81], [0.0, 0.0, -3.81], [0.0, 3.079, -3.81], [-3.079, 1.539, -2.721], [-3.079, 4.618, -2.721], [-3.079, 7.696, -2.721], [0.0, 1.539, -2.721], [0.0, 4.618, -2.721], [1.539, 4.618, -1.633], [-1.539, 1.539, -1.633], [-1.539, 4.618, -1.633], [-1.539, 7.696, -1.633], [-4.618, 4.618, -1.633], [1.539, 6.157, -0.544], [-1.539, 3.079, -0.544], [-1.539, 6.157, -0.544], [-4.618, 3.079, -0.544], [1.539, 3.079, -0.544], [-3.079, 6.157, 0.544], [0.0, 0.0, 0.544], [0.0, 3.079, 0.544], [0.0, 6.157, 0.544], [-3.079, 3.079, 0.544], [-3.079, 7.696, 1.633], [0.0, 1.539, 1.633], [0.0, 4.618, 1.633], [-3.079, 1.539, 1.633], [-3.079, 4.618, 1.633], [-1.539, 4.618, 2.721], [-1.539, 7.696, 2.721], [-4.618, 4.618, 2.721], [1.539, 4.618, 2.721], [-1.539, 1.539, 2.721], [-1.539, 6.157, 3.81], [-4.618, 3.079, 3.81], [1.539, 3.079, 3.81], [1.539, 6.157, 3.81], [-1.539, 3.079, 3.81], [0.001, 3.075, 4.895], [-0.001, 6.156, 4.895], [-3.078, 3.078, 4.896], [-3.078, 6.155, 4.898], [0.0, -0.003, 4.896], [-0.0, 4.615, 5.986], [0.0, 1.534, 5.989], [-3.08, 1.54, 5.989], [-3.076, 7.694, 5.993], [-3.079, 4.617, 5.994], [-1.539, 1.536, 7.07], [1.537, 4.615, 7.072], [-1.536, 4.614, 7.074], [-1.535, 7.698, 7.08], [-4.622, 4.606, 7.079], [1.517, 3.071, 8.163], [-1.518, 6.156, 8.166], [1.556, 6.157, 8.166], [-1.556, 3.071, 8.169], [-4.616, 3.074, 8.195], [-3.081, 6.15, 9.207], [0.037, 6.156, 9.252], [-0.033, 3.07, 9.252], [3.076, 6.149, 9.279], [-3.075, 3.073, 9.284], [-3.081, 7.672, 10.327], [-3.08, 4.63, 10.33], [0.0, 4.615, 10.339], [-0.037, 1.534, 10.384], [-3.042, 1.53, 10.389], [-1.535, 7.427, 11.382], [-1.541, 4.92, 11.38], [-4.629, 4.848, 11.384], [1.539, 4.322, 11.385], [-1.537, 1.535, 11.543], [-4.59, 3.031, 13.387], [-1.307, 3.363, 13.509], [1.428, 5.904, 13.554], [-3.196, 6.112, 13.756], [-0.193, 4.6, 16.462], [-4.903, 3.055, 16.664], [-1.803, 1.556, 16.579], [-3.309, 6.112, 16.908], [-2.497, 3.8, 18.858], [2.002, 5.406, 18.895], [0.497, 2.337, 18.882], [-0.986, 6.87, 18.886], [-3.321, 6.154, 21.235], [-1.784, 1.504, 21.23], [-4.849, 3.075, 21.192], [-0.262, 4.585, 21.268], [-2.599, 3.801, 23.585], [2.104, 5.399, 23.561], [0.484, 2.231, 23.593], [-0.975, 6.97, 23.569]]}, "structure_relaxed_in_r2scan": {"lattice_angstrom": [[3.079, 6.157, 0.0], [-6.157, 3.079, 0.0], [2.865, -0.14, 41.674]], "species": ["Sn", "Sn", "La", "La", "La", "Sn", "Sn", "Sn", "Si", "Si", "Si", "Si", "Si", "C", "C", "C", "C", "C", "Si", "Si", "Si", "Si", "Si", "C", "C", "C", "C", "C", "Si", "Si", "Si", "Si", "Si", "C", "C", "C", "C", "C", "Si", "Si", "Si", "Si", "Si", "C", "C", "C", "C", "C", "Si", "Si", "Si", "Si", "Si", "C", "C", "C", "C", "C", "Si", "Si", "Si", "Si", "Si", "C", "C", "C", "C", "C", "Si", "Si", "Si", "Si", "Si", "C", "C", "C", "C", "C", "Si", "Si", "Si", "Si", "Si", "C", "C", "C", "C", "C", "Si", "Si", "Si", "Si", "Si", "C", "C", "C", "C", "C", "Si", "Si", "Si", "Si", "Si", "C", "C", "C", "C", "C", "Si", "Si", "Si", "Si", "Si", "Sn", "Sn", "Sn", "La", "La", "La", "Sn", "Sn", "Sn", "Sn", "Sn", "Sn", "Sn", "Sn", "La", "La", "Sn", "Sn", "Sn", "Sn"], "cartesian_positions_angstrom": [[-0.011, 3.193, -15.803], [-1.544, 7.82, -15.61], [-3.083, 4.744, -15.701], [1.528, 6.261, -15.521], [-0.005, 3.099, -12.707], [-3.356, 7.825, -12.477], [0.278, 7.566, -12.464], [-3.087, 4.603, -12.335], [-1.542, 7.695, -10.461], [1.243, 4.61, -10.318], [-4.854, 4.623, -10.3], [-1.305, 4.609, -10.3], [-1.238, 1.544, -10.318], [-1.536, 6.184, -9.293], [-4.62, 3.048, -9.292], [1.54, 6.155, -9.262], [1.525, 3.082, -9.224], [-1.524, 3.07, -9.224], [-3.08, 3.074, -8.192], [-3.076, 6.158, -8.192], [-0.0, 6.197, -8.171], [-3.077, 9.193, -8.17], [0.0, 3.078, -8.12], [-3.079, 4.616, -7.1], [-3.081, 1.553, -7.074], [-3.075, 7.679, -7.075], [0.002, 1.515, -7.078], [-0.001, 4.64, -7.078], [-1.544, 4.623, -5.995], [-4.613, 4.611, -5.994], [-1.538, 1.536, -5.988], [1.54, 4.62, -5.988], [-1.539, 7.696, -5.985], [-4.616, 3.077, -4.898], [1.538, 3.076, -4.904], [1.539, 6.157, -4.897], [-1.538, 3.081, -4.904], [-1.541, 6.157, -4.898], [0.0, 6.157, -3.81], [-3.079, 3.079, -3.81], [-3.079, 6.157, -3.81], [0.0, 0.0, -3.81], [0.0, 3.079, -3.81], [-3.079, 1.539, -2.721], [-3.079, 4.618, -2.721], [-3.079, 7.696, -2.721], [0.0, 1.539, -2.721], [0.0, 4.618, -2.721], [1.539, 4.618, -1.633], [-1.539, 1.539, -1.633], [-1.539, 4.618, -1.633], [-1.539, 7.696, -1.633], [-4.618, 4.618, -1.633], [1.539, 6.157, -0.544], [-1.539, 3.079, -0.544], [-1.539, 6.157, -0.544], [-4.618, 3.079, -0.544], [1.539, 3.079, -0.544], [-3.079, 6.157, 0.544], [0.0, 0.0, 0.544], [0.0, 3.079, 0.544], [0.0, 6.157, 0.544], [-3.079, 3.079, 0.544], [-3.079, 7.696, 1.633], [0.0, 1.539, 1.633], [0.0, 4.618, 1.633], [-3.079, 1.539, 1.633], [-3.079, 4.618, 1.633], [-1.539, 4.618, 2.721], [-1.539, 7.696, 2.721], [-4.618, 4.618, 2.721], [1.539, 4.618, 2.721], [-1.539, 1.539, 2.721], [-1.539, 6.157, 3.81], [-4.618, 3.079, 3.81], [1.539, 3.079, 3.81], [1.539, 6.157, 3.81], [-1.539, 3.079, 3.81], [0.001, 3.077, 4.898], [-0.002, 6.158, 4.898], [-3.079, 3.082, 4.899], [-3.079, 6.159, 4.901], [-0.001, -0.001, 4.899], [-0.002, 4.618, 5.986], [-0.001, 1.537, 5.989], [-3.08, 1.542, 5.987], [-3.078, 7.696, 5.995], [-3.082, 4.621, 5.994], [-1.541, 1.541, 7.074], [1.534, 4.62, 7.078], [-1.538, 4.619, 7.078], [-1.535, 7.702, 7.084], [-4.624, 4.614, 7.085], [1.514, 3.079, 8.166], [-1.518, 6.16, 8.167], [1.552, 6.163, 8.166], [-1.553, 3.076, 8.166], [-4.62, 3.078, 8.191], [-3.081, 6.158, 9.209], [0.038, 6.161, 9.262], [-0.041, 3.079, 9.264], [3.074, 6.159, 9.282], [-3.077, 3.079, 9.281], [-3.086, 7.681, 10.315], [-3.075, 4.635, 10.314], [-0.002, 4.621, 10.354], [-0.032, 1.541, 10.384], [-3.051, 1.539, 10.383], [-1.547, 7.462, 11.391], [-1.549, 4.922, 11.408], [-4.613, 4.852, 11.391], [1.544, 4.324, 11.41], [-1.542, 1.532, 11.554], [-4.602, 3.07, 13.427], [-1.424, 3.355, 13.551], [1.393, 5.875, 13.579], [-3.104, 6.153, 13.787], [-0.182, 4.589, 16.596], [-4.837, 3.063, 16.771], [-1.753, 1.524, 16.67], [-3.286, 6.13, 16.876], [-2.479, 3.838, 18.926], [2.059, 5.372, 18.93], [0.467, 2.306, 18.936], [-0.894, 6.894, 18.933], [-3.291, 6.14, 21.365], [-1.759, 1.52, 21.367], [-4.834, 3.065, 21.347], [-0.217, 4.595, 21.386], [-2.543, 3.737, 23.803], [2.105, 5.46, 23.804], [0.558, 2.248, 23.814], [-0.993, 6.945, 23.808]]}}], "notes_on_the_results": {"notes": ["the search could add or remove atoms at the chemical potentials given, as if from a reservoir, and the interface energy includes what that gained; had the two crystals been their only source, with pure elements left over, the same cells would give 2.27 J/m², or less if those elements reacted in turn"]}, "run_times": ["structure search with the learned potential PET-MAD (133 atoms): 694 s on 16 vCPUs (AMD EPYC).", "r²SCAN relaxation in our DFT code (133 atoms): 103 s on 16 vCPUs (AMD EPYC).", "r²SCAN single point in our DFT code (133 atoms): 219 s on 16 vCPUs (AMD EPYC)."]}